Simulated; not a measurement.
{"formula": "Sr7SnN6", "space_group": "Pbcn", "property": "electric field gradients and quadrupole couplings", "method": {"name": "r²SCAN", "program": "dft", "known_error": "In our tests on 74 crystals, 83 quadrupole couplings of various elements lay typically 10% from the measured ones, and within 25% four times in five, though small ones can be far off."}, "notes": ["The gradients are for atoms at rest. Vzz is the tensor's principal value of largest size. A coupling is the size of eQVzz/h, for the isotope's tabulated quadrupole moment Q (Stone, IAEA, INDC(NDS)-0833, 2021). A site's number counts its element's sites in the structure's order.", "Spin–orbit coupling is left out, which can move the gradients at and beside Sn. In our tests it moved some heavy elements' by next to nothing, and Bi's in Bi₂Se₃ by over half.", "The remaining notes are on the crystal's structure and ground state.", "The gap in r²SCAN is typically 20 to 30% too narrow, by our tests."], "caution": "Some of these results are doubtful; see the notes after them.", "values": {"sites": {"Sr1": {"Vzz_1e21_V_per_m2": -13.6, "asymmetry": 0.17, "isotope": "87Sr", "quadrupole_coupling_size_MHz": 100, "highest_NQR_line_MHz": 16.7}, "Sr2": {"Vzz_1e21_V_per_m2": -7.51, "asymmetry": 0.96, "isotope": "87Sr", "quadrupole_coupling_size_MHz": 55.4, "highest_NQR_line_MHz": 8.51}, "Sr3": {"Vzz_1e21_V_per_m2": 4.64, "asymmetry": 0.72, "isotope": "87Sr", "quadrupole_coupling_size_MHz": 34.2, "highest_NQR_line_MHz": 5.46}, "Sr4": {"Vzz_1e21_V_per_m2": -7.69, "asymmetry": 0.61, "isotope": "87Sr", "quadrupole_coupling_size_MHz": 56.7, "highest_NQR_line_MHz": 9.16}, "Sn": {"Vzz_1e21_V_per_m2": 2.34, "asymmetry": 0.1}, "N1": {"Vzz_1e21_V_per_m2": 3.18, "asymmetry": 0.66, "Vzz_axis": "towards a neighbouring Sn", "isotope": "14N", "quadrupole_coupling_size_MHz": 1.57, "highest_NQR_line_MHz": 1.44}, "N2": {"Vzz_1e21_V_per_m2": 3.68, "asymmetry": 0.2, "Vzz_axis": "towards a neighbouring Sn", "isotope": "14N", "quadrupole_coupling_size_MHz": 1.82, "highest_NQR_line_MHz": 1.46}, "N3": {"Vzz_1e21_V_per_m2": -1.77, "asymmetry": 0.94, "Vzz_axis": "at 49° to its shortest bond (to Sr)", "isotope": "14N", "quadrupole_coupling_size_MHz": 0.877, "highest_NQR_line_MHz": 0.863}}}, "structure": {"cell": {"a": 11.758, "b": 6.643, "c": 14.096}, "sites": [["Sr", "4c", 0, 0.0612, 0.25], ["Sr", "8d", 0.0355, 0.2308, 0.5212], ["Sr", "8d", 0.2079, 0.3976, 0.1149], ["Sr", "8d", 0.2337, 0.3437, 0.8723], ["Sn", "4c", 0, 0.5661, 0.25], ["N", "8d", 0.0573, 0.3819, 0.3601], ["N", "8d", 0.1336, 0.2471, 0.7038], ["N", "8d", 0.165, 0.0931, 0.9938]], "relaxed_in": "r²SCAN", "starting_structure": "a calculated one from the Materials Project"}, "ground_state": {"method": "r²SCAN", "program": "dft", "energy_above_hull_meV_per_atom": 28, "magnetic_order": "none"}, "notes_on_the_results": {"notes": ["By Löwdin's projections, N1's p orbital along the axis of Vzz holds 1.30 electrons, and the two across it 1.47 each on average; N2's p orbital along the axis of Vzz holds 1.30 electrons, and the two across it 1.48 each on average; N3's p orbital along the axis of Vzz holds 1.44 electrons, and the two across it 1.37 each on average. These counts move charge from anions to cations, so they compare only between sites with like neighbours, and to about 0.03 electron. In our tests an imbalance of under 0.2 electron followed the gradient poorly.", "Where the asymmetry is near 1, Vzz's sign and axis say little."]}, "run_times": {"this_property": ["r²SCAN single point with electric field gradients (56 atoms, 40 k-points): 1.8 min on 16 vCPUs (Intel Xeon).", "r²SCAN single point (56 atoms, 40 k-points): 35 s on 16 vCPUs (AMD EPYC).", "Together these used 39 vCPU-minutes."]}}